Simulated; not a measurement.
{"formula": "K2Te", "space_group": "Fm-3m", "property": "point defect", "of": {"defect": "Ba on K's site"}, "method": {"name": "HSE06 supercell at one k-point, with the atoms held where r²SCAN+rVV10 left them after a search in PBEsol, and corrected for its size", "program": "VASP 6.6.1, with our DFT code for the band gap and the permittivities, and pydefect 0.10.1 for the correction"}, "notes": ["Charges from +1 to −1 were calculated, in a supercell of 48 atoms whose images lie 14.1 Å apart. There, at one mean-value k-point, away from Γ, VASP relaxed ten defect structures with PBEsol, and then, with r²SCAN+rVV10, the best at each charge that the defect held. A relaxation stops, often at its first step in the second functional, once it is predicted to gain under 4 meV more in the first or 8 meV in the second, and that gain is counted. One that runs out of steps may have up to 50 meV left. The size correction (after Kumagai and Oba) uses a static permittivity of 5.4.", "Only the nearest neighbours are listed, so longer bonds may be left out.", "The remaining notes are on the crystal's structure and ground state.", "The gap in r²SCAN+rVV10 is typically 20 to 30% too narrow, by our tests.", "With spin–orbit coupling a gap in r²SCAN+rVV10 is usually too narrow, so it needn't be nearer the real one than the gap without."], "caution": "Some of these results are doubtful; see the notes after them.", "structure": {"cell": {"a": 8.12}, "sites": [["K", "8c", 0.25, 0.25, 0.25], ["Te", "4a", 0, 0, 0]], "relaxed_in": "r²SCAN+rVV10", "starting_structure": "a measured one from the Crystallography Open Database"}, "values": {"host_band_gap_eV": 2.99, "stable_charges": [1, 0], "transition_levels": [{"charges": "+1/0", "above_valence_band_eV": 2.85, "below_conduction_band_eV": 0.14, "kind": "shallow donor"}]}, "ground_state": {"method": "r²SCAN+rVV10", "program": "our DFT code", "energy_above_hull_meV_per_atom": 0, "magnetic_order": "none"}, "notes_on_the_results": {"notes": ["VASP then ran HSE06 on two of the defect's structures and on the perfect cell, with the atoms held. Those are the states that were stable in r²SCAN or might become so, and the hybrid hasn't tested any other charge. The valence-band top is the perfect cell's highest level, moved by r²SCAN's step from its k-point to the true top, and the gap of 3.0 eV is HSE06's by our DFT code. These values leave out spin–orbit coupling, which narrows the ground state's gap by 0.21 eV.", "As the Fermi level rises through the gap, the defect's charge goes from +1 to 0. (+1/0) is shallow: no deeper state of its electron was found, and a hydrogen-like model with a calculated band mass of 0.31 free-electron masses binds it by roughly 0.14 eV. No negative state was found to be stable in the gap.", "Counting from the valence-band top, the study from r²SCAN+rVV10's energies, in the same gap, has (+1/0) shallow, about 0.14 eV from the conduction-band bottom by a hydrogen-like model.", "At a charge of +1, it has 4 Te at 3.43 Å and 6 K at 4.19 Å, where K had 4 Te at 3.52 Å and 6 K at 4.06 Å.", "In HSE06 some of the charge is in a band at a charge of 0, so that state is left out.", "At a charge of −1 the extra electrons spread widely from each of the search's usual starting structures that settled in PBEsol, whose conduction band lies too low. So four distorted starting structures were relaxed again at a k-point where that band lies 0.80 eV higher. None gave a settled structure with those electrons localised in the gap. A DX centre isn't ruled out.", "These further numbers aren't settled. A state at a charge of 0 isn't counted, since some of the charge is in a band. If it is counted, then by HSE06's own states, at +1 and 0, (+1/0) lies 0.11 eV below the conduction-band bottom. The energy of so spread an electron depends on the cell. At its one k-point, the perfect crystal's lowest empty level lies 0.33 eV above the conduction-band bottom, and the electron gains up to 0.06 eV by exchange with itself.", "A shallow level's depth isn't the hybrid's own, since the model takes its mass and permittivity from the study in r²SCAN. HSE06 often makes so wide a gap too narrow, by a few tenths of an eV or, in the widest, by over 2 eV, so levels may lie further from one edge or both than is given, and one just inside the true gap may be missed.", "Another form of this crystal is 1 meV per atom lower, so this one may be unstable to a distortion that this supercell can't hold."], "on_the_method": {"known_error": "Twenty donors' levels were 0.13 eV from measured ones on average, but the eight deeper than 0.1 eV were 0.3 off and the worst 1.2."}}, "run_times": {"this_property": ["Our DFT code, r²SCAN single point, 2 runs (3 atoms): 4 s (4×4×4 k-mesh) and 4 s (7×7×7 k-mesh) on 4 vCPUs (AMD EPYC).", "Our DFT code, r²SCAN single point with band energies, 2 runs (3 atoms, 4×4×4 k-mesh): 3 s (bands at 12 k-points) and 4 s (bands at 33 k-points) on 4 vCPUs (AMD EPYC).", "Our DFT code, HSE06 single point with band energies (3 atoms, 4×4×4 k-mesh, bands at 1 k-point): 10 s on 16 vCPUs (AMD EPYC).", "Our DFT code, r²SCAN single point with band energies (3 atoms, 5×5×5 k-mesh, bands at 4 k-points): 5 s on 4 vCPUs (AMD EPYC).", "Our DFT code, r²SCAN DFPT Γ-point phonons, permittivity and Born charges with their ground state (3 atoms, 5×5×5 k-mesh, further k-points of its own for the field's response): 17 s on 4 vCPUs (AMD EPYC).", "pydefect, finite-size charge corrections, 10 runs: 2 s each on 4 vCPUs, summing to 20 s.", "Its runs, timed or not, include those on the perfect crystal, and the semilocal search for the defect's structures."]}}